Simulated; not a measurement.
{"formula": "BiVO3", "space_group": "P2_1/c", "property": "electronic permittivity and Born charges", "method": {"name": "HSE06 perturbation theory, with the ions held, on the structure from r²SCAN+U (U = 1 eV on V), in its magnetic order", "program": "dft", "known_error": "In our tests of HSE06 on 15 magnetic insulators, beside four in which it gave no value or didn't finish, the electronic permittivity was typically 6% from the measured one, and no crystal's mean error was much over 10%, except in two compounds of Eu, whose values were 20 and 51% too high."}, "notes": ["The indices and the reflectance, at normal incidence, hold well below the gap and above the vibrations, and the polarisability is by Clausius and Mossotti's relation. A single permittivity is a mean over directions, and the single index and the reflectance follow from the mean electronic permittivity. The principal indices are listed lowest first, and the birefringence is their spread.", "Tensors have x along a and y in the plane of a and b, and a Born tensor is that of the atom at its site's listed position, with a row for each direction of the field. An element's sites are numbered in the structure's order.", "The structure's stability wasn't tested in HSE06.", "The values leave out spin–orbit coupling.", "The remaining notes are on the crystal's structure and ground state.", "In our tests on oxides, the gap in r²SCAN with a U missed measured ones by 0.5 eV on average, and was about as often too wide as too narrow.", "r²SCAN+U can choose the wrong magnetic order, or give one to a crystal that really has none.", "With a U, an order of the d orbitals can distort a crystal far more than it really does."], "caution": "Some of these results are doubtful; see the notes after them.", "values": {"electronic_permittivity": 6.48, "refractive_index": 2.55, "principal_refractive_indices": [2.509, 2.562, 2.567], "birefringence": 0.058, "reflectance_below_the_gap": 0.19, "electronic_polarisability_Å3_per_formula_unit": 9.27, "electronic_permittivity_tensor": [[6.54, 0, -0.11], [0, 6.56, 0], [-0.11, 0, 6.35]], "born_charges_e": [{"site": "Bi", "mean": 5.07, "tensor": [[5.11, 0.58, -0.02], [0.21, 4.99, -0.02], [-0.01, 0.05, 5.12]]}, {"site": "V1", "mean": 3.72, "tensor": [[3.85, 0.12, -0.06], [0.38, 4.33, 0.1], [-0.54, -0.09, 2.97]]}, {"site": "V2", "mean": 3.7, "tensor": [[3.46, 0.67, -0.39], [1.08, 3.73, -0.11], [0.02, 0.16, 3.92]]}, {"site": "O1", "mean": -2.93, "tensor": [[-2.73, 0.17, 0.3], [0.11, -3.25, -0.31], [0.17, -0.33, -2.79]]}, {"site": "O2", "mean": -3.04, "tensor": [[-3.03, -0.25, -0.15], [-0.36, -3.29, -0.28], [0.01, -0.25, -2.78]]}, {"site": "O3", "mean": -2.82, "tensor": [[-3.0, 0.55, 0.09], [0.63, -2.47, 0.03], [0.09, 0.13, -3.0]]}]}, "structure": {"cell": {"a": 5.436, "b": 5.613, "c": 9.547, "beta": 124.39}, "sites": [["Bi", "4e", 0.2383, 0.0453, 0.7451], ["V", "2a", 0, 0, 0], ["V", "2d", 0.5, 0, 0.5], ["O", "4e", 0.1417, 0.2005, 0.4566], ["O", "4e", 0.2569, 0.7025, 0.4539], ["O", "4e", 0.3513, 0.0267, 0.2553]], "relaxed_in": "r²SCAN+U (U = 1 eV on V)", "starting_structure": "a calculated one from the Materials Project"}, "ground_state": {"method": "r²SCAN+U", "program": "dft", "energy_above_hull_meV_per_atom": 57, "magnetic_order": "antiferromagnetic"}, "notes_on_the_results": {"notes": ["Where the gap without exact exchange is narrow or closed, as it is here, HSE06's electronic permittivity can be far off. In our test on PbS, as HSE06 relaxed it, it was 24% too low.", "The remaining notes are on the crystal's structure and ground state.", "The crystal's relaxation began in space group Pnma with 20 atoms in the primitive cell, and didn't keep that symmetry.", "Another structure of this formula, one built by analogy with a form of BiCrO₃, in space group C2/c, lies 9 meV per atom below the crystal."]}, "run_times": {"this_property": ["HSE06 single point (20 atoms, 36 k-points, spin-polarised): 14 min on 16 vCPUs (AMD EPYC).", "HSE06 DFPT permittivity and Born charges with their ground state (20 atoms, 36 k-points, spin-polarised): 47 min on 32 vCPUs (AMD EPYC).", "Together these used 29 vCPU-hours."]}}